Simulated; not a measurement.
{"formula": "Na2Pu2O7", "space_group": "C2/m", "property": "relaxed structure and formation energy", "method": {"name": "r²SCAN+U (U = 1 eV on Pu)", "program": "dft", "known_error": "On 18 oxides and halides of Np and Pu in our tests, each left out of the fit of its elements' energies, it missed measured formation enthalpies by 0.04 eV per atom on average, but, partly against estimated enthalpies, it put some halides 0.05 to 0.27 too low."}, "notes": ["A learned potential took the relaxation's first steps, and DFT finished it. No distortion of lower symmetry was looked for, except any that an order of spins or orbitals brings, so the crystal may be unstable against one.", "The values with spin–orbit coupling rest on a further run, with no atom moved and the spins started along c. All the others leave it out.", "The hull is built from a list of measured and predicted phases of these elements, in the same method. Most of those were relaxed by a learned potential and then loosely by DFT, which in a few left the potential's cell as it was.", "The energies of the metals with a U, and of O₂, F₂ and Cl₂, each have a shift that is fitted to measured formation enthalpies.", "The density takes Pu's mass number as 244.", "A label such as Na1 counts that element's sites, in the structure's order.", "The formation energy is relative to bcc Na, Pu's fitted energy and O₂'s fitted energy.", "The moments on plutonium are the spins alone, without the orbital moment, which opposes the spin and is usually as large or larger. The real moments on plutonium, and their order, may be quite different, or they may vanish.", "Plutonium has no stable isotope, so this crystal is radioactive.", "Its gap is called direct or indirect in the zone of the magnetic cell, which is twice as large as the crystal's primitive cell and folds its bands.", "The formation energy isn't corrected for spin–orbit coupling.", "In our tests on NpO₂ and PuO₂, the gap in r²SCAN+U was 0.9 to 1.4 eV too narrow (against the measured gaps in McCleskey et al., J. Appl. Phys. 113, 013515, 2013).", "With spin–orbit coupling a gap in r²SCAN+U is usually too narrow, so it needn't be nearer the real one than the gap without.", "r²SCAN+U can choose the wrong magnetic order, or give one to a crystal that really has none."], "caution": "Some of these results are doubtful; see the notes after them.", "values": {"formation_energy_eV_per_atom": -2.553, "energy_above_hull_meV_per_atom": 0, "band_gap_eV": 1.24, "gap_is_direct": true, "least_direct_gap_eV": 1.24, "density_g_per_cm3": 6.83, "volume_Å3_per_atom": 14.27, "magnetic_order": "antiferromagnetic", "kind_of_order_is_decided_in_this_method": true, "net_moment_μB_per_formula_unit": 0.0, "band_gap_with_spin_orbit_eV": 0.81, "dimensions_of_bonding": 3, "is_polar": false, "nearest_neighbours_Å": {"Pu–O": 1.82, "Na–O": 2.28}, "neighbours": {"Na1": "6 O (4 at 2.32 and 2 at 2.74 Å) [NaO₆ octahedron, uneven bonds, angles 78 to 102°]", "Na2": "8 O (2 at 2.28, 2 at 2.57 and 4 at 2.79 Å, the nearest two 180° apart)", "Na3": "8 O at 2.48 to 2.83 Å", "Pu1": "6 O (2 at 1.83, 2 at 2.02 and 2 at 2.15 Å) [PuO₆ octahedron, uneven bonds, angles 81 to 99°]", "Pu2": "7 O (2 at 1.82 to 1.84 and 5 at 2.36 to 2.54 Å, the nearest two 177° apart)", "O1 and O4": "1 Pu at 1.82 to 1.83 Å and 3 Na at 2.32 to 2.79 Å", "O2": "3 Pu (2 at 2.15 and 1 at 2.45 Å, the nearest two 139° apart) and 1 Na at 2.57 Å", "O3": "1 Pu at 1.84 Å and 3 Na (1 at 2.28 and 2 at 2.60 Å)", "O5": "3 Pu (1 at 2.02, 1 at 2.36 and 1 at 2.54 Å) and 1 Na at 2.83 Å"}, "shortest_distances_of_other_pairs_Å": {"Na–Pu": 3.45, "Pu–Pu": 3.67, "Na–Na": 3.89}, "lowest_mixture_of_other_formulas": [{"formula": "Na2PuO4", "space_group": "Pbam", "share_of_atoms": 0.636, "formation_energy_eV_per_atom": -2.438, "structure_is_by_analogy": true}, {"formula": "PuO2", "space_group": "Fm-3m", "share_of_atoms": 0.273, "formation_energy_eV_per_atom": -3.613, "structure_is_from": "the Materials Project"}, {"formula": "O2", "share_of_atoms": 0.091}], "energy_above_that_mixture_meV_per_atom": -17}, "structure": {"cell": {"a": 12.532, "b": 8.043, "c": 6.671, "beta": 110.96}, "sites": [["Na", "2a", 0, 0, 0], ["Na", "2b", 0, 0.5, 0], ["Na", "4h", 0, 0.248, 0.5], ["Pu", "4e", 0.25, 0.25, 0], ["Pu", "4i", 0.2572, 0, 0.5444], ["O", "4i", 0.1013, 0, 0.4377], ["O", "4i", 0.2846, 0, 0.9268], ["O", "4i", 0.4142, 0, 0.6354], ["O", "8j", 0.0957, 0.213, 0.9008], ["O", "8j", 0.2397, 0.285, 0.6936]], "relaxed_in": "r²SCAN+U (U = 1 eV on Pu)", "before_relaxation": {"source": "a guess, made by putting other elements into another crystal's structure, and relaxing or resizing it with learned potentials", "space_group": "C2/m", "cell": {"a": 12.717, "b": 7.805, "c": 6.731, "beta": 111.07}, "sites": [["Na", "2a", 0, 0, 0], ["Na", "2b", 0, 0.5, 0], ["Na", "4h", 0, 0.247, 0.5], ["Pu", "4e", 0.25, 0.25, 0], ["Pu", "4i", 0.2589, 0, 0.5431], ["O", "4i", 0.1047, 0, 0.4387], ["O", "4i", 0.2912, 0, 0.9167], ["O", "4i", 0.4144, 0, 0.6331], ["O", "8j", 0.0968, 0.2065, 0.8951], ["O", "8j", 0.24, 0.2912, 0.6866]]}}, "notes_on_the_results": {"notes": ["Through its 6 O, Na1 shares edges with 6 Na, and corners with 6 Pu. Through their 8 O, Na2 and Na3 each share edges with 6 Na and 6 Pu. Through its 6 O, Pu1 shares edges with 4 Na and 2 Pu, and corners with 2 Na and 4 Pu (Pu–O–Pu 139 to 141°). Through its 7 O, Pu2 shares edges with 5 Na and 4 Pu, and corners with 1 Na and 2 Pu.", "Another structure of this formula, one built by analogy in space group P2_1/m, is level with the crystal, and has nearly the same volume.", "Occupations of the f shells' natural orbitals, out of 1 for each spin, with U = 1 eV on Pu: Pu1, majority 0.99, 0.63, 0.50, 0.36, 0.25, 0.24, 0.21 and minority 0.55, 0.32, 0.26, 0.22, 0.20, 0.18, 0.01; Pu2, majority 0.99, 0.98, 0.97, 0.63, 0.25 × 2, 0.07 and minority 0.45, 0.17 × 2, 0.06, 0.03, 0.02, 0.01. These 5f orbitals are found without spin–orbit coupling, which would mix them, so the real states are combinations of them.", "The electrons with a U may settle in several states, and this is the lowest that a search found in this cell.", "Its band edges weren't searched for again with spin–orbit coupling, so its gap with that may be too wide."]}, "run_times": {"relaxation_and_ground_state": ["The learned potential PET-OMat, first guess at the structure, which DFT may not use (22 atoms): 15 s on 4 vCPUs (AMD EPYC).", "r²SCAN+U single point, 3 runs (22 atoms): from 73 s (60 k-points, light settings) to 91 s (30 k-points, spin-polarised) on 4 vCPUs (Intel Xeon), summing to 4.0 min.", "r²SCAN+U single point, 24 runs: from 19 s (44 atoms, 15 k-points, spin-polarised, light settings) to 2.8 min (22 atoms, 192 k-points, spin-polarised) on 16 vCPUs, summing to 27 min.", "r²SCAN+U search for the lowest filling of the orbitals, 2 runs (spin-polarised, light settings): 2.0 min (22 atoms, 8 k-points) and 2.9 min (44 atoms, 4 k-points) on 4 vCPUs (Intel Xeon).", "r²SCAN+U relaxation, 2 runs (22 atoms): 88 s (60 k-points, 12 steps) and 3.9 min (64 k-points, spin-polarised, 9 steps) on 16 vCPUs.", "r²SCAN+U single point with band energies, 3 runs (44 atoms, spin-polarised): from 70 s (15 k-points, bands at 11 k-points) to 7.4 min (72 k-points, bands at 31 k-points) on 16 vCPUs, summing to 11 min.", "r²SCAN+U+SOC single point with band energies (44 atoms, 15 k-points, bands at 11 k-points): 24 min on 16 vCPUs (Intel Xeon).", "Together these used 19 vCPU-hours."]}}